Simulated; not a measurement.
{"formula": "SrIn7", "space_group": "Fm-3m", "property": "relaxed structure and formation energy", "method": {"name": "r²SCAN", "program": "dft", "known_error": "On alloys and other crystals with few anions or none in our tests, it missed measured formation enthalpies by 0.05 eV per atom and volumes by 1.5% on average. Its competing phases and elements may have used any of our builds. Put on one zero, their energies agreed within 0.13 meV per atom in nine of ten, but about one magnetic run in fifty ended in another state."}, "notes": ["A learned potential took the relaxation's first steps, and DFT finished it. No distortion of lower symmetry was looked for, except any that an order of spins or orbitals brings, so the crystal may be unstable against one.", "The hull is built from a list of measured and predicted phases of these elements, in the same method. Most of those were relaxed by a learned potential and then loosely by DFT, which in a few left the potential's cell as it was.", "The states at the Fermi level are averaged over about 0.1 eV.", "A label such as In1 counts that element's sites, in the structure's order.", "The formation energy is relative to fcc Sr (ferromagnetic in r²SCAN, unlike the real metal; the moments lower that metal by about 8 meV per Sr atom) and tetragonal In.", "Our list of phases has no other structure of this formula, so none was compared."], "values": {"formation_energy_eV_per_atom": -0.172, "energy_above_hull_meV_per_atom": 87, "cohesive_energy_eV_per_atom": 2.5, "band_gap_eV": 0.0, "states_at_fermi_level_per_eV_per_atom": 0.53, "unenhanced_sommerfeld_coefficient_mJ_per_K2_per_mol_of_atoms": 1.24, "density_g_per_cm3": 6.75, "volume_Å3_per_atom": 27.4, "magnetic_order": "none", "dimensions_of_bonding": 3, "is_polar": false, "nearest_neighbours_Å": {"In–In": 3.38, "Sr–In": 3.38}, "neighbours": {"Sr": "12 In at 3.38 Å [cuboctahedron]", "In1": "12 In at 3.38 Å [cuboctahedron]", "In2": "2 Sr at 3.38 Å and 10 In at 3.38 Å [cuboctahedron]"}, "lowest_mixture_of_other_formulas": [{"formula": "SrIn6", "space_group": "P4/nbm", "share_of_atoms": 0.875, "formation_energy_eV_per_atom": -0.297, "structure_is_from": "Alexandria"}, {"formula": "In", "share_of_atoms": 0.125}], "energy_above_that_mixture_meV_per_atom": 87}, "structure": {"cell": {"a": 9.571}, "sites": [["Sr", "4a", 0, 0, 0], ["In", "4b", 0.5, 0.5, 0.5], ["In", "24d", 0, 0.25, 0.25]], "relaxed_in": "r²SCAN", "before_relaxation": {"source": "a calculated one from the Alexandria database", "space_group": "Fm-3m", "cell": {"a": 9.644}, "sites": [["Sr", "4a", 0, 0, 0], ["In", "4b", 0.5, 0.5, 0.5], ["In", "24d", 0, 0.25, 0.25]]}}, "notes_on_the_results": {"notes": ["The relaxed crystal is itself among the listed phases, one from Alexandria.", "No moments survive from a start with parallel spins."]}, "run_times": {"relaxation_and_ground_state": ["The learned potential PET-MAD, first guess at the structure, which DFT may not use (8 atoms): 9 s on 4 vCPUs (AMD EPYC).", "r²SCAN single point, 3 runs (8 atoms): from 6 s (6×6×6 k-mesh, light settings) to 8 s (6×6×6 k-mesh, spin-polarised, light settings) on 4 vCPUs (AMD EPYC), summing to 22 s.", "r²SCAN relaxation (8 atoms, 6×6×6 k-mesh, 5 steps): 12 s on 4 vCPUs (AMD EPYC).", "r²SCAN relaxation (8 atoms, 432 k-points, 4 steps): 7 s on 16 vCPUs (AMD EPYC).", "r²SCAN single point with band energies (8 atoms, 6×6×6 k-mesh, bands at 45 k-points): 11 s on 4 vCPUs (AMD EPYC).", "Together these used 5.5 vCPU-minutes."]}}